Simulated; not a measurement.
{"formula": "SrLaSn2", "space_group": "Pmc2_1", "property": "magnetic moments under pressure", "method": {"name": "r²SCAN, from cells of slightly less and more volume with the shape and atoms relaxed, at 0 K", "program": "dft", "known_error": "In our tests of r²SCAN on three strongly magnetic metals, the net moment's fall with pressure was within 12% of the measured one in two of them, but three times too small in YFe₂, and in 29 crystals whose d ln m/d ln V was 1 or more, another meta-GGA found no magnetic order in half, and typically differed by a factor of two in the rest."}, "notes": ["The values leave out spin–orbit coupling."], "caution": "The crystal's structure or ground state is in some doubt; see the notes after the results.", "values": {"log_moment_slope_with_log_volume": 2.42, "hydrostatic_bulk_modulus_GPa": 47.1}, "structure": {"cell": {"a": 4.456, "b": 6.507, "c": 9.156}, "sites": [["Sr", "2a", 0, 0.1281, 0], ["La", "2b", 0.5, 0.3615, 0.3657], ["Sn", "2a", 0, 0.4033, 0.6433], ["Sn", "2b", 0.5, 0.122, 0.7191]], "relaxed_in": "r²SCAN", "starting_structure": "a calculated one from the Alexandria database"}, "ground_state": {"method": "r²SCAN", "program": "dft", "energy_above_hull_meV_per_atom": 43, "magnetic_order": "ferromagnetic"}, "notes_on_the_results": {"notes": ["With 2% less and more volume (steps of 0.02 in ln V), and the shape and atoms relaxed, in the same magnetic order, the pressure changes by +0.98 and −0.90 GPa, which is a bulk modulus of 47.1 GPa. Each 1% of volume changes a by 0.32%, b by 0.36% and c by 0.31%.", "The integral of the spin density's size, which is 0.14 μB per atom, changes by −4.49% when squeezed and by +5.17% when stretched, so d ln m/d ln V is 2.42. The net moment changes by −0.024 and +0.027 μB per formula unit.", "The remaining notes are on the crystal's structure and ground state.", "DFT often gives a metal weak moments that the real one lacks, so this one's may not be real."]}, "run_times": {"this_property": ["r²SCAN relaxation in a fixed cell, 6 runs (8 atoms, 320 k-points, spin-polarised): from 32 s (3 steps) to 1.9 min (4 steps) on 16 vCPUs, summing to 8.0 min."]}}